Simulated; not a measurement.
{"film": "amorphous In–Hf–Zn oxide (In:Hf:Zn = 3:1:2)", "atoms_in_a_cell": {"In": 30, "Hf": 10, "Zn": 20, "O": 85}, "method": "Plane-wave PAW calculations in our DFT code, on periodic amorphous cells of 52 to 72 metal atoms, which a learned potential quenched and r²SCAN relaxed. The other methods are single points there, and the nuclei are at rest. DD-PBE0 has 1/ε∞ of exact exchange, and HISS is a double range-separated hybrid. DD-RSH-CAM has Thomas and Fermi's range here, counting any filled outer d shells, which isn't fitted to ε(q) as the published method's is. In the gaps that share is 0.251 and that range 1.27 Å⁻¹, while for ε∞ DD-PBE0's share is 1.11 over r²SCAN's ε∞ of the cell. The structures are from the one k-point (¼, ¼, ¼), and the levels and masses from a 2×2×2 mesh that includes Γ. Permittivities are by perturbation theory, with the field on a shifted 2×2×2 mesh in r²SCAN, and at that one k-point in DD-PBE0, which lowered a hybrid's ε∞ by 1% in a cell of InGaZnO₄. The middle of the smooth cutoff is at 540 eV, or 510 in the hybrids and 570 in TASK, and the ageing's trials were at 330.", "film's_making": "The film is modelled by 6 cubic and periodic cells of 145 atoms, with no surface and no hydrogen of their own. They're fully oxidised (In at +3, Hf at +4, Zn at +2), so no cation dopes them, and they have no carriers. A learned potential cooled each from a melt, at 30 K/ps from 1,900 to 700 K, at no pressure. Its cations began mixed at random, and cells so small can't show whether they would separate. 1 more of this film's cells was dropped for beginning to crystallise. r²SCAN relaxed the cells to zero pressure, though a cube keeps a shear stress, mostly of 1 to 2 GPa, and aged them: it put a vacancy (neutral, and +2) or a proton at each O, or a hydride beside each metal atom, relaxed, undid that and relaxed again, and kept forms that were over 0.04 eV lower with no O–O or metal–metal bond. A wider search can still find lower ones. A sputtered or ALD film isn't made so, and its structure may differ.", "definitions": "The gap is from the highest filled level to the lowest empty one. The former is a localised tail state, so it isn't a Tauc gap. An edge's zero is the electrostatic potential within 0.5 Å of the O nuclei, less the free atom's, as a mean. It depends on the PAW datasets, so only changes between films in one method mean anything. Those aren't band offsets, since the zero moves with O's neighbours, as a core level does. The mass is the mean of three at the conduction band's minimum, with no carriers. The ions' part is harmonic and at fixed strain, and one soft mode can raise it greatly, so a film's is its cells' median. A metal atom is bonded to each O within 2.65 Å for In, 2.75 Å for Hf and 2.5 Å for Zn. The number of atoms that a state is spread over is the inverse of the sum of their shares' squares. Bragg strength is the mean of the three largest |⟨exp(ik·r)⟩|², and crystal-like atoms are counted by Steinhardt's q₆, each for the more ordered of the cations and the anions. A cell that passed 0.35 or 25% was dropped.", "known_errors": "The following tests are of the same methods in amorphous In–Ga–Zn oxides, and not in this film. In one cell of InGaZnO₄, Γ alone gave gaps within 0.05 eV (1.1%) of this mesh's in r²SCAN, TASK, HSE06, PBE0, DD-RSH-CAM and G₀W₀, and finer meshes raised r²SCAN's ε∞ by 0.4%. G₀W₀'s gap there, at Γ, was 21% wider from HSE06 than from r²SCAN. Before any ageing, eight cells of InGaZnO₄ that were three times as large had mean gaps at Γ 11 ± 4% narrower in r²SCAN and 7 ± 2% in HSE06 than eight of 168 atoms (with standard errors). So the gap isn't converged in size, probably since a larger cell holds a deeper tail state. In r²SCAN those cells were 1.3 ± 0.8% denser, and their mean bonds 0.1 to 0.2% longer. For ten cells drawn at random across the films, r²SCAN in VASP (at 600 eV, with its own PAW datasets) gave gaps at Γ 1.2 to 2.7% narrower than our DFT code's, and pressures of 0.8 to 1.1 GPa, which our DFT code's stiffnesses turn into 0.8 to 1.2% more volume. With harder datasets, at 750 eV and Γ alone, one of them had −0.6 GPa.", "lab_check": "Measured amorphous oxides with Sn, Si or Mg were compared with the nearest of our films, or with a mean of two. Films with W, Al, Hf or any other added cation weren't checked, nor were any masses, edges or permittivities. Four densities, of In–Si and In–Sn oxides, were 7.2% off in r²SCAN (root mean square), and their changes by 60% of the measured ones, which misses our bars of 5 and 50%. In–Si's three were 5 to 9% too high and In–Sn's 4% too low, but they were measured in different ways. With no bar set, ours were 16 and 21% denser than an ALD Sn–Zn oxide and SnO₂ from solution. The peaks of nine In–O, Sn–O and Zn–O bond lengths were 0.8% off (root mean square), within our bar of 2%. Against six measured gaps of oxides with Sn or Mg, HSE06's were 17 to 45% too narrow (31% on average), which misses our bar of 15%, r²SCAN's 63% and TASK's 36%, while DD-RSH-CAM's were on average 18% too wide. HISS's and DD-PBE0's were 12 and 15% off, either way (root mean squares). No method gave the changes from film to film better than guessing none, though the papers' ways of reading a gap differ by about as much as their films do. A measured gap is an extrapolated onset, which leaves out the tail states that set these.", "cell": 3, "structure_in_r²SCAN": {"cube's_side_Å": 12.2939, "positions_Å": ["In 8.708 1.417 7.588", "In 5.005 4.661 2.597", "In 6.557 5.125 11.538", "In 5.863 3.659 5.958", "In 5.457 5.821 8.432", "In 1.161 4.657 11.072", "In 2.668 2.905 4.780", "In 8.786 1.783 11.047", "In 3.525 11.450 0.686", "In 11.610 2.833 6.425", "In 2.042 7.478 9.255", "In 6.242 6.987 4.641", "In 8.712 2.399 4.416", "In 11.550 8.005 11.271", "In 2.777 8.636 3.177", "In 8.368 3.337 1.427", "In 11.793 1.584 0.069", "In 5.513 7.883 1.432", "In 2.468 0.739 7.734", "In 8.702 7.498 9.109", "In 5.231 2.127 0.400", "In 5.686 0.404 6.376", "In 8.565 8.741 6.089", "In 9.929 11.187 10.592", "In 7.038 11.215 0.519", "In 8.842 5.104 6.216", "In 10.109 5.293 12.036", "In 5.182 8.860 7.587", "In 1.949 5.751 2.357", "In 11.540 5.484 8.537", "Hf 4.963 2.543 8.970", "Hf 2.467 11.699 4.232", "Hf 2.166 3.925 7.779", "Hf 11.747 9.989 4.639", "Hf 12.062 1.195 3.402", "Hf 0.621 6.429 5.401", "Hf 7.181 10.587 9.071", "Hf 1.148 10.886 10.330", "Hf 11.507 7.613 2.490", "Hf 2.082 9.593 6.699", "Zn 3.602 6.155 5.603", "Zn 2.311 8.259 0.169", "Zn 8.802 11.765 4.526", "Zn 11.972 1.825 9.359", "Zn 11.481 4.059 2.973", "Zn 3.743 5.735 12.225", "Zn 8.293 9.222 2.857", "Zn 2.633 1.521 11.003", "Zn 4.718 11.807 10.001", "Zn 8.716 8.638 12.054", "Zn 2.154 2.753 1.602", "Zn 4.810 8.456 10.743", "Zn 9.292 0.230 1.882", "Zn 11.690 11.711 7.761", "Zn 11.564 8.937 8.104", "Zn 5.386 10.013 4.603", "Zn 8.038 4.437 8.944", "Zn 5.396 0.899 3.194", "Zn 11.713 10.760 1.009", "Zn 8.551 6.032 2.917", "O 3.974 9.450 6.041", "O 11.528 10.489 9.403", "O 4.447 0.466 8.216", "O 9.578 4.331 2.930", "O 12.282 10.161 6.694", "O 8.632 12.005 8.902", "O 12.152 7.473 9.269", "O 11.203 0.292 1.720", "O 2.357 6.847 4.262", "O 4.176 7.398 9.031", "O 10.474 9.696 12.124", "O 0.024 5.777 3.327", "O 4.022 9.283 0.227", "O 7.797 0.746 5.630", "O 9.528 3.112 6.315", "O 5.530 2.603 2.454", "O 4.765 1.572 10.716", "O 4.840 8.597 3.335", "O 5.421 12.264 1.282", "O 2.387 11.623 6.261", "O 0.342 11.774 4.240", "O 2.975 11.704 10.909", "O 5.491 4.210 9.914", "O 11.593 5.291 6.380", "O 4.234 4.118 7.572", "O 10.899 1.095 7.497", "O 9.796 10.197 5.097", "O 5.452 6.971 11.818", "O 3.875 6.459 1.819", "O 2.029 4.528 0.609", "O 11.777 7.941 4.611", "O 2.331 6.678 11.249", "O 11.465 6.667 0.675", "O 2.089 4.859 5.946", "O 10.719 0.947 10.606", "O 7.239 6.099 9.752", "O 8.361 6.778 5.134", "O 5.153 6.987 6.506", "O 3.122 1.388 0.651", "O 2.895 3.949 3.035", "O 0.156 2.627 1.858", "O 6.512 11.533 10.777", "O 8.205 11.130 2.697", "O 2.862 2.489 9.071", "O 7.099 9.055 4.594", "O 9.487 5.608 8.233", "O 7.278 8.613 7.913", "O 7.191 2.740 12.037", "O 11.639 9.642 2.595", "O 6.391 10.909 7.170", "O 12.217 2.943 4.465", "O 6.442 2.089 7.593", "O 2.040 1.237 3.590", "O 0.433 11.790 11.977", "O 1.349 7.830 1.844", "O 4.574 2.092 5.391", "O 1.018 9.118 11.310", "O 7.265 9.131 0.953", "O 8.486 9.504 10.203", "O 0.923 0.192 8.957", "O 10.049 3.066 0.084", "O 0.897 2.487 11.028", "O 6.980 4.876 7.302", "O 7.506 4.021 4.724", "O 1.465 7.602 6.851", "O 8.164 1.650 2.534", "O 9.905 8.284 7.561", "O 9.494 7.717 2.546", "O 1.664 9.687 4.637", "O 2.067 9.639 8.749", "O 9.587 7.180 11.042", "O 11.512 5.021 10.585", "O 10.266 0.955 4.255", "O 5.201 9.838 9.459", "O 5.000 4.314 0.450", "O 1.682 2.270 6.534", "O 2.750 10.741 2.469", "O 8.203 5.283 0.572", "O 1.645 5.362 9.039", "O 4.739 11.853 4.428", "O 8.683 2.724 9.250", "O 8.795 12.225 12.210", "O 4.983 5.149 4.640", "O 6.607 6.349 2.646", "O 0.073 3.438 8.290"], "greatest_shear_stress_from_being_held_cubic_GPa": 0.9}, "network_in_r²SCAN": {"percent_of_atoms_by_their_number_of_bonds": {"In": {"5": 40, "6": 60}, "Hf": {"6": 100}, "Zn": {"3": 5, "4": 70, "5": 25}, "O": {"3": 33, "4": 67}}, "bonds'_quartiles_Å": {"In–O": [2.118, 2.164, 2.236], "Hf–O": [2.035, 2.085, 2.163], "Zn–O": [1.958, 1.994, 2.056]}, "percent_of_linked_polyhedra_that_share": {"a corner": 74, "an edge": 26, "a face": 0}, "radius_of_a_cell's_widest_void_to_the_nuclei_Å": 2.3, "Bragg_strength": 0.31, "percent_of_crystal-like_atoms": 3, "mean_Bader_charges_e": {"In": 1.94, "Hf": 2.69, "Zn": 1.31, "O": -1.31}}, "edge_states_in_HSE06": {"highest_filled": {"atoms_that_it_is_spread_over": 7, "percent_on": {"In": 4, "Hf": 1, "Zn": 7, "O": 89}}, "lowest_empty": {"atoms_that_it_is_spread_over": 122, "percent_on": {"In": 31, "Hf": 2, "Zn": 14, "O": 53}}}, "warnings_on_these_values": ["permittivities: soft_polar_mode", "DD-PBE0's ε∞: coarse_field_mesh"], "values": {"gap, in eV": {"r²SCAN": 1.62, "TASK": 2.54, "HSE06": 2.64, "HISS": 3.53, "DD-PBE0": 3.35, "DD-RSH-CAM": 4.11}, "valence edge against a reference at the O atoms, in eV": {"r²SCAN": -10.34, "TASK": -10.87, "HSE06": -11.1, "HISS": -12.13, "DD-PBE0": -11.52, "DD-RSH-CAM": -12.31}, "conduction edge against a reference at the O atoms, in eV": {"r²SCAN": -8.72, "TASK": -8.33, "HSE06": -8.46, "HISS": -8.6, "DD-PBE0": -8.17, "DD-RSH-CAM": -8.2}, "electron's effective mass, in m₀": {"r²SCAN": 0.275, "TASK": 0.326, "HSE06": 0.29}, "optical permittivity ε∞": {"r²SCAN": 4.35, "DD-PBE0": 3.93}, "ions' part of the static permittivity": {"r²SCAN": 13.2}, "density, in g/cm³": {"r²SCAN": 7.06}, "mean In–O bond, in Å": {"r²SCAN": 2.187}, "mean Hf–O bond, in Å": {"r²SCAN": 2.102}, "mean Zn–O bond, in Å": {"r²SCAN": 2.02}, "mean number of bonds of In": {"r²SCAN": 5.6}, "mean number of bonds of Hf": {"r²SCAN": 6.0}, "mean number of bonds of Zn": {"r²SCAN": 4.2}, "mean number of bonds of O": {"r²SCAN": 3.67}}, "ageing_in_r²SCAN": {"trials": 678, "distinct_lower_forms_found,_summed_over_their_rounds": 10, "lower_forms_taken": 2, "each_cell's_fall_in_energy_eV": [0.51], "like_trials_afterwards_at_random_sites": 24, "falls_of_over_0.04_eV_in_those": []}, "note_on_the_runs": "A run of the ageing, or of its test, holds up to about 50 relaxations, of which only the longest gives the steps and atoms below. A figure in a warning there is one run's.", "run_times": ["anneals by molecular dynamics, and relaxations with a learned potential, and not DFT, 3 runs (145 atoms): 122 to 850 s each on one shared H100.", "r²SCAN relaxation of the atoms and the volume, in our DFT code, 3 runs (145 atoms): 18 to 106 s each on 16 vCPUs (AMD EPYC, Intel Xeon).", "rough r²SCAN relaxations that age the cell, in our DFT code, 227 runs (144 to 146 atoms): 147 to 1,431 s each on 8 vCPUs (AMD EPYC, Intel Xeon).", "r²SCAN relaxations of the ageing's lower forms, in our DFT code, 2 runs (145 atoms): 39 to 108 s each on 16 vCPUs (AMD EPYC, Intel Xeon).", "permittivities by perturbation theory, in r²SCAN and then DD-PBE0, in our DFT code (145 atoms): 84 s on one H100.", "single points in r²SCAN, TASK, HSE06, HISS, DD-PBE0, DD-RSH-CAM, with the search for lower states, in our DFT code (145 atoms): 213 s on one H100.", "effective masses by perturbation theory, in r²SCAN, TASK and HSE06, in our DFT code (145 atoms): 31 s on one H100.", "r²SCAN relaxations that test the cell's ageing, in our DFT code (146 atoms): 1,585 s on 16 vCPUs (AMD EPYC)."]}